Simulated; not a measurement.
{"formula": "SrGa2O4", "space_group": "P2_1", "property": "point defect", "of": {"defect": "F on O's site", "site": ["O", "2a", 0.0894, 0.4841, 0.7298]}, "method": {"name": "HSE06 supercell at one k-point, with the atoms held where r²SCAN left them after a search in PBEsol, and corrected for its size", "program": "VASP 6.6.1, with our DFT code for the band gap and the permittivities, and pydefect 0.10.1 for the correction"}, "notes": ["Only the nearest neighbours are listed, so longer bonds may be left out.", "The remaining notes are on the crystal's structure and ground state.", "The gap in r²SCAN is typically 20 to 30% too narrow, by our tests."], "caution": "Some of these results are doubtful; see the notes after them.", "structure": {"cell": {"a": 5.316, "b": 8.984, "c": 8.496, "beta": 93.77}, "sites": [["Sr", "2a", 0.1964, 0, 0.0361], ["Sr", "2a", 0.2459, 0.008, 0.49], ["Ga", "2a", 0.1927, 0.6756, 0.3242], ["Ga", "2a", 0.2239, 0.6726, 0.7159], ["Ga", "2a", 0.2694, 0.3449, 0.2024], ["Ga", "2a", 0.2942, 0.333, 0.8094], ["O", "2a", 0.0627, 0.7931, 0.852], ["O", "2a", 0.0894, 0.4841, 0.7298], ["O", "2a", 0.0961, 0.7361, 0.5201], ["O", "2a", 0.1165, 0.1568, 0.7898], ["O", "2a", 0.3419, 0.4925, 0.3469], ["O", "2a", 0.3694, 0.4075, 0.0103], ["O", "2a", 0.3944, 0.8293, 0.2699], ["O", "2a", 0.4293, 0.1685, 0.2643]], "relaxed_in": "r²SCAN", "starting_structure": "a guess, made by putting other elements into another crystal's structure, and relaxing or resizing it with learned potentials"}, "values": {"host_band_gap_eV": 4.81, "stable_charges": null, "transition_levels": [{"charges": "+1/-1", "above_valence_band_eV": null, "below_conduction_band_eV": null}]}, "ground_state": {"method": "r²SCAN", "program": "our DFT code", "energy_above_hull_meV_per_atom": 7, "magnetic_order": "none"}, "notes_on_the_results": {"notes": ["Charges from +1 to −1 were calculated, in a supercell of 56 atoms whose images lie 9.7 Å apart. There, at one mean-value k-point, away from Γ, VASP relaxed twelve defect structures with PBEsol, and then, with r²SCAN, the best at each charge that the defect held. A relaxation stops, often at its first step in the second functional, once it is predicted to gain under 4 meV more in the first or 8 meV in the second, and that gain is counted. One that runs out of steps may have up to 50 meV left. The size correction (after Kumagai and Oba) uses a static permittivity of 7.8 to 11.1 by axis. Of three sites it is on the one that is lowest at a charge of +1, by 0.20 and 0.31 eV in PBEsol. Its other charges were started only there, and on another site its levels may differ. Of the eight sites that O has, only three were calculated.", "VASP then ran HSE06 on three of the defect's structures and on the perfect cell, with the atoms held. Those are the states that were stable in r²SCAN or might become so, and the hybrid hasn't tested any other charge. The valence-band top is the perfect cell's highest level, moved by r²SCAN's step from its k-point to the true top, and the gap of 4.8 eV is HSE06's by our DFT code.", "As the Fermi level rises through the gap, the defect's charge seems to go from +1 to −1. (+1/−1) isn't settled: at a charge of 0, the study in r²SCAN, with self-interaction taken out, traps its electron, and the hybrid binds it less than that study does, and by under 0.6 eV if at all, on a structure from that study. Whatever that state's energy, the charges +1 and −1 cross 4.45 eV above the valence-band top and 0.36 eV below the conduction-band bottom, so the donor level is at least that deep. The charge of −1 may not be stable at all, since the state at a charge of 0 may lie lower.", "Counting from the valence-band top, the study from r²SCAN's energies, in the same gap, has (+1/−1) at 4.29 eV.", "At a charge of +1, it has 2 Ga at 1.98 Å and 2 Sr at 2.63 to 2.76 Å, where O had 2 Ga at 1.84 Å and 2 Sr at 2.50 to 2.58 Å. At a charge of −1, it has 2 Ga at 2.05 to 2.26 Å, 2 Sr at 2.33 to 2.49 Å and 1 O at 2.49 Å, where O had 2 Ga at 1.84 Å and 2 Sr at 2.50 to 2.58 Å (of which 1 Ga is now 3.13 Å away), and lies 1.7 Å off the site, and one O atom has moved 1.2 Å away from the defect's site.", "At a charge of −1 the extra electrons spread widely from each of the search's usual starting structures that settled in PBEsol, whose conduction band lies too low. So three distorted starting structures were relaxed again at a k-point where that band lies 1.01 eV higher. The lowest structure that kept those electrons localised was relaxed in r²SCAN at the usual k-point, and kept them there too.", "These further numbers aren't settled. A state at a charge of 0 isn't counted, since a carrier is bound less than in r²SCAN with its self-interaction taken out. If it is counted, then by HSE06's own states, at +1, 0 and −1, (+1/0) lies 0.19 eV inside the conduction band.", "HSE06 often makes so wide a gap too narrow, by a few tenths of an eV or, in the widest, by over 2 eV, so levels may lie further from one edge or both than is given, and one just inside the true gap may be missed.", "The remaining notes are on the crystal's structure and ground state.", "The crystal lies 7 meV per atom above another structure of this formula, one from the Materials Project in space group P2_1/c."], "on_the_method": {"known_error": "Twenty donors' levels were 0.13 eV from measured ones on average, but the eight deeper than 0.1 eV were 0.3 off and the worst 1.2."}}, "run_times": {"this_property": ["Our DFT code, r²SCAN single point (28 atoms, 24 k-points): 35 s on 4 vCPUs (Intel Xeon).", "Our DFT code, HSE06 single point (28 atoms, 16 k-points): 3.2 min on 16 vCPUs (Intel Xeon).", "Our DFT code, r²SCAN single point with band energies (28 atoms, 54 k-points, bands at 4 k-points): 11 s on 16 vCPUs (AMD EPYC).", "Our DFT code, r²SCAN DFPT Γ-point phonons, permittivity and Born charges with their ground state (28 atoms, 24 k-points, further k-points of its own for the field's response): 6.7 min on 16 vCPUs (Intel Xeon).", "pydefect, finite-size charge corrections, 17 runs: 1 to 3 s each on 4 vCPUs, summing to 35 s.", "Its runs, timed or not, include those on the perfect crystal, and the semilocal search for the defect's structures."]}}